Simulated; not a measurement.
{"material": "amorphous SiO₂/largely crystalline HfO₂ with an oxide layer of 50% Tb and 50% Zr", "family": "dipole layers between amorphous silica and largely crystalline hafnia", "design": {"dopant": "Zr", "codopant": "Tb", "share": 50}, "added_cations_1e14_per_cm2": {"Tb": 3.63, "Zr": 3.63}, "method": "Learned potentials made this structure. NEP89 quenched the two films, and PET-MAD relaxed them, and then, with every mass set to 25 u, melted the middle of the stack at 5000 K, held it at 3200 K for 4.5 ps, cooled it to 1400 K in 9 ps and then to 100 K, and relaxed it. r²SCAN in our DFT code at 500 eV (PAW, Γ point, dipole correction) then relaxed it for up to 12 steps, towards 0.12 eV/Å. Atoms tagged 0 stayed where the potentials put them, and those tagged 2 moved as one body. The undoped stacks' and crystalline oxides' values were calculated beforehand in our DFT code, with the same PAW files. A threshold shift is the vacuum step of a blank, which is the same stack with a layer of HfO₂, less this stack's. The learned potential is poor for open 4f shells, so it melted Y in place of Tb, and only the DFT relaxation tells the two apart. There Tb is trivalent, with its 4f electrons held in the core, so their levels are left out of the gap.", "check_against_measurements": "This method missed its check: for six elements, differences between mean shifts were 0.32 V off, where 0.25 was allowed and predicting no change gives 0.44. That supports a large change's direction, and not its size. The other quantities are unchecked. No measured shift was compared for Tb. No measured shift was compared for Zr.", "limits": "There is no silicon channel, gate metal or fixed charge, and the layer was put at the interface by hand. The potentials have no explicit long-range electrostatics. PET-MAD's energies favour large dipoles more than r²SCAN's do, so it probably exaggerates differences between layers. The slab's free faces can set its gap. The melt's height is fixed by an assumed volume for each oxide, which the added thickness mostly repeats.", "note": "This is one small glass. Its step scatters from glass to glass by 0.6 to 1.2 V, depending on the layer, so only the mean of many is a prediction. A state's shares are as our DFT code divides it among the atoms, and another division would give other shares.", "caution": "Some of these results are doubtful; see the notes after them.", "zero_of_the_shifts": "The blank only adds HfO₂ to HfO₂, which should shift nothing, yet its vacuum step lies 0.26 ± 0.05 V from that of the stack with no layer, for an unknown cause. So the zero of these shifts is unsure by about that much, and those from the blank were mostly more negative than the measured ones.", "threshold_shift_of_all_cells_V": {"mean": -0.348, "standard_error": 0.06, "cells": 125, "mean_from_the_stack_with_no_layer": -0.085}, "r2SCAN": {"vacuum_step_hafnia_less_silica_eV": -0.975, "slab_gap_eV": 3.891, "highest_filled_state_shares": {"O": 0.96, "Si": 0.0, "Hf": 0.04, "Tb": 0.0, "Zr": 0.0}, "lowest_empty_state_shares": {"O": 0.39, "Si": 0.01, "Hf": 0.08, "Tb": 0.02, "Zr": 0.49}, "threshold_shift_V": -0.17, "largest_force_left_eV_per_angstrom": 0.111, "dopants": {"Tb": {"effective_coordination_number": 5.37, "oxygen_bond_angstrom": 2.262, "share_of_its_oxygens_on_Si": 0.41, "share_of_its_oxygens_on_Hf": 0.59}, "Zr": {"effective_coordination_number": 4.48, "oxygen_bond_angstrom": 2.035, "share_of_its_oxygens_on_Si": 0.39, "share_of_its_oxygens_on_Hf": 0.67}}, "Si_O_Si_bridges": 43, "oxygens_on_one_Si": 10, "O_O_bonds": 0}, "structure_from_the_learned_potentials": {"cell_angstrom": [10.5, 10.5, 29.0], "elements": "O O O O O O O O O Si O O Si Si O Si Si Si O O O O O O O Si O O O O O Si O O O O O O O O O O Si Si Si O Si O O O Si O O O Si Si O O Si Si Si O Si O Si Si O O Si O Si Si O Hf O O Hf Hf Hf O O Hf Hf O O O O Hf O O O O Hf Hf Hf Hf Hf O O O O Hf Hf O O O Hf O Hf O O O Hf Hf O O Hf O O Hf O Hf O O O Hf Hf O O O O O O Hf O O O O O O O O O O O Tb Tb O O O O Zr O O O Zr Tb Zr Zr O O O O O O Tb", "tags": "0110111011010100010100100010011100100001110011011111110100010000010011112111221212211112112211111122211222221222112122222212122111112212221211111111111111111111111111", "positions_angstrom": [[2.528, 2.356, 7.719], [6.094, 8.655, 10.377], [9.004, 10.451, 10.619], [9.384, 2.866, 5.446], [4.908, 2.084, 10.79], [0.904, 0.799, 12.189], [3.794, 9.116, 12.61], [5.701, 1.542, 8.104], [4.391, 1.17, 13.2], [2.314, 8.545, 9.516], [9.777, 0.232, 5.716], [10.099, 6.172, 12.072], [1.121, 2.605, 8.493], [3.898, 10.236, 13.751], [4.651, 5.591, 5.176], [5.046, 5.304, 8.33], [5.757, 1.38, 6.491], [9.89, 9.441, 9.703], [10.267, 6.33, 7.531], [8.971, 9.842, 17.562], [6.161, 8.542, 7.834], [0.676, 4.146, 8.336], [6.664, 8.572, 12.956], [8.3, 8.687, 6.164], [2.06, 7.514, 8.317], [2.782, 2.344, 6.1], [3.545, 3.691, 12.432], [6.246, 7.569, 5.391], [6.214, 5.723, 7.299], [9.51, 7.95, 10.18], [1.052, 9.551, 9.725], [9.131, 6.532, 10.872], [2.756, 3.814, 5.412], [6.211, 10.37, 6.017], [7.306, 2.013, 10.044], [10.495, 1.789, 7.651], [9.468, 9.701, 8.17], [2.093, 6.323, 6.007], [4.251, 1.66, 5.878], [2.493, 7.658, 10.871], [1.592, 2.298, 10.024], [3.81, 9.136, 9.171], [6.706, 8.83, 6.337], [8.045, 3.649, 6.032], [3.456, 7.621, 12.144], [9.724, 2.417, 10.618], [3.29, 5.213, 5.995], [3.669, 4.884, 15.392], [0.662, 3.176, 12.618], [4.813, 6.672, 9.184], [4.665, 2.537, 12.335], [5.572, 4.013, 9.184], [8.216, 1.648, 12.598], [7.555, 6.625, 11.374], [1.117, 7.121, 7.046], [8.485, 1.46, 10.992], [1.428, 1.684, 5.451], [7.371, 4.934, 5.204], [9.78, 4.975, 8.298], [0.658, 2.151, 11.342], [6.162, 5.963, 5.693], [6.855, 2.518, 6.056], [9.676, 9.382, 6.599], [8.59, 4.231, 7.472], [10.389, 1.69, 6.02], [5.196, 8.264, 9.078], [3.717, 4.89, 7.525], [0.492, 8.458, 6.354], [6.399, 7.707, 11.634], [9.179, 5.373, 9.733], [5.842, 2.418, 9.486], [6.269, 8.381, 14.527], [3.505, 9.112, 23.824], [1.803, 1.12, 19.453], [0.533, 2.762, 19.937], [8.721, 1.369, 18.949], [1.756, 2.711, 23.394], [1.756, 7.96, 23.391], [1.96, 9.887, 16.481], [7.007, 6.671, 23.76], [3.566, 0.133, 20.171], [3.505, 5.296, 22.293], [5.256, 7.959, 23.392], [0.814, 1.218, 17.657], [9.95, 8.022, 19.534], [3.426, 5.149, 20.249], [1.349, 4.435, 17.285], [0.009, 0.046, 22.293], [2.454, 10.432, 14.441], [6.661, 6.21, 18.065], [0.003, 3.861, 23.817], [5.254, 9.426, 22.004], [8.733, 9.845, 19.602], [3.102, 3.195, 16.673], [5.098, 6.07, 19.464], [9.723, 4.647, 16.255], [9.47, 1.357, 16.973], [3.254, 8.476, 16.349], [0.006, 6.672, 23.76], [3.507, 1.421, 23.766], [1.756, 4.175, 22.002], [5.261, 9.625, 19.653], [1.392, 8.178, 19.827], [8.758, 9.43, 22.0], [1.758, 1.449, 21.812], [8.759, 6.701, 21.806], [8.756, 2.709, 23.387], [0.007, 9.113, 23.818], [9.158, 3.117, 19.87], [7.003, 3.86, 23.813], [5.252, 1.447, 21.806], [7.007, 1.42, 23.757], [8.376, 6.529, 19.329], [1.694, 4.537, 19.306], [5.256, 6.698, 21.808], [5.198, 2.931, 16.529], [5.254, 2.71, 23.387], [8.755, 4.178, 21.999], [8.761, 1.45, 21.804], [0.005, 5.295, 22.292], [1.758, 6.697, 21.808], [7.006, 0.044, 22.291], [0.144, 10.436, 20.244], [3.506, 3.862, 23.819], [7.621, 8.553, 15.363], [7.005, 5.295, 22.291], [3.506, 0.044, 22.297], [10.162, 5.116, 20.02], [4.38, 7.887, 19.453], [7.088, 5.18, 20.214], [4.142, 5.37, 17.816], [1.724, 6.619, 18.743], [1.759, 9.424, 22.0], [8.757, 7.962, 23.388], [6.959, 0.057, 20.284], [3.506, 6.67, 23.764], [0.006, 1.42, 23.763], [5.253, 4.176, 21.997], [0.699, 8.227, 16.186], [7.006, 9.111, 23.817], [2.791, 2.812, 18.75], [2.058, 2.689, 15.06], [3.427, 1.019, 16.678], [5.762, 10.334, 17.894], [5.938, 3.255, 13.197], [2.359, 6.534, 16.522], [1.111, 5.202, 13.127], [7.83, 4.502, 15.282], [9.164, 3.484, 17.846], [1.9, 9.576, 18.552], [7.409, 1.392, 15.702], [9.29, 8.26, 16.433], [5.633, 6.912, 14.796], [4.957, 6.899, 11.913], [9.725, 2.722, 15.206], [5.416, 0.902, 16.38], [4.632, 5.22, 13.505], [7.742, 2.688, 14.269], [0.859, 1.491, 14.13], [9.166, 6.411, 17.303], [0.459, 5.647, 15.09], [10.478, 0.216, 15.46], [7.379, 8.226, 19.554], [2.841, 6.602, 13.216], [5.202, 9.758, 14.759], [5.854, 5.197, 16.425]]}, "structure_after_r2SCAN": {"cell_angstrom": [10.5, 10.5, 29.0], "elements": "O O O O O O O O O Si O O Si Si O Si Si Si O O O O O O O Si O O O O O Si O O O O O O O O O O Si Si Si O Si O O O Si O O O Si Si O O Si Si Si O Si O Si Si O O Si O Si Si O Hf O O Hf Hf Hf O O Hf Hf O O O O Hf O O O O Hf Hf Hf Hf Hf O O O O Hf Hf O O O Hf O Hf O O O Hf Hf O O Hf O O Hf O Hf O O O Hf Hf O O O O O O Hf O O O O O O O O O O O Tb Tb O O O O Zr O O O Zr Tb Zr Zr O O O O O O Tb", "tags": "0110111011010100010100100010011100100001110011011111110100010000010011112111221212211112112211111122211222221222112122222212122111112212221211111111111111111111111111", "positions_angstrom": [[2.528, 2.356, 7.719], [6.097, 8.654, 10.369], [8.988, 10.421, 10.607], [9.384, 2.866, 5.446], [4.928, 2.047, 10.775], [0.938, 0.751, 12.161], [3.797, 9.09, 12.57], [5.701, 1.542, 8.104], [4.394, 1.123, 13.173], [2.315, 8.544, 9.515], [9.777, 0.232, 5.716], [10.09, 6.149, 12.077], [1.121, 2.605, 8.493], [3.899, 10.196, 13.723], [4.651, 5.591, 5.176], [5.046, 5.304, 8.33], [5.757, 1.38, 6.491], [9.892, 9.423, 9.701], [10.267, 6.33, 7.531], [9.005, 9.737, 17.525], [6.161, 8.542, 7.834], [0.676, 4.146, 8.336], [6.663, 8.559, 12.936], [8.3, 8.687, 6.164], [2.06, 7.514, 8.317], [2.782, 2.344, 6.1], [3.537, 3.639, 12.396], [6.246, 7.569, 5.391], [6.214, 5.723, 7.299], [9.53, 7.928, 10.172], [1.052, 9.548, 9.717], [9.134, 6.519, 10.87], [2.756, 3.814, 5.412], [6.211, 10.37, 6.017], [7.326, 2.027, 10.02], [10.495, 1.789, 7.651], [9.468, 9.701, 8.17], [2.093, 6.323, 6.007], [4.251, 1.66, 5.878], [2.492, 7.634, 10.855], [1.608, 2.293, 10.016], [3.808, 9.139, 9.168], [6.706, 8.83, 6.337], [8.045, 3.649, 6.032], [3.458, 7.593, 12.125], [9.751, 2.363, 10.589], [3.29, 5.213, 5.995], [3.656, 4.828, 15.34], [0.645, 3.12, 12.61], [4.811, 6.673, 9.178], [4.666, 2.491, 12.319], [5.571, 4.013, 9.186], [8.228, 1.612, 12.568], [7.555, 6.615, 11.354], [1.117, 7.121, 7.046], [8.491, 1.439, 10.966], [1.428, 1.684, 5.451], [7.371, 4.934, 5.204], [9.78, 4.975, 8.298], [0.678, 2.108, 11.33], [6.162, 5.963, 5.693], [6.855, 2.518, 6.056], [9.676, 9.382, 6.599], [8.59, 4.231, 7.472], [10.389, 1.69, 6.02], [5.194, 8.266, 9.076], [3.717, 4.89, 7.525], [0.492, 8.458, 6.354], [6.397, 7.694, 11.616], [9.178, 5.362, 9.731], [5.852, 2.416, 9.481], [6.271, 8.352, 14.506], [3.469, 9.029, 23.781], [1.774, 1.032, 19.421], [0.486, 2.672, 19.901], [8.703, 1.268, 18.904], [1.72, 2.628, 23.351], [1.721, 7.878, 23.348], [1.97, 9.804, 16.455], [6.972, 6.588, 23.717], [3.541, 0.03, 20.129], [3.469, 5.214, 22.25], [5.22, 7.877, 23.349], [0.804, 1.128, 17.624], [9.93, 7.922, 19.487], [3.387, 5.062, 20.212], [1.322, 4.334, 17.258], [-0.026, -0.036, 22.25], [2.466, 10.38, 14.426], [6.632, 6.118, 18.035], [-0.032, 3.779, 23.774], [5.219, 9.344, 21.961], [8.709, 9.75, 19.555], [3.111, 3.116, 16.663], [5.066, 5.958, 19.423], [9.735, 4.556, 16.237], [9.46, 1.263, 16.937], [3.271, 8.411, 16.336], [-0.029, 6.59, 23.717], [3.472, 1.339, 23.723], [1.721, 4.093, 21.959], [5.243, 9.526, 19.612], [1.367, 8.088, 19.797], [8.722, 9.348, 21.957], [1.722, 1.366, 21.769], [8.724, 6.619, 21.763], [8.72, 2.626, 23.344], [-0.029, 9.031, 23.775], [9.112, 3.014, 19.833], [6.967, 3.777, 23.77], [5.217, 1.365, 21.763], [6.971, 1.338, 23.714], [8.358, 6.442, 19.288], [1.654, 4.446, 19.276], [5.22, 6.616, 21.765], [5.204, 2.868, 16.488], [5.218, 2.627, 23.344], [8.72, 4.096, 21.956], [8.726, 1.368, 21.761], [-0.03, 5.213, 22.249], [1.723, 6.615, 21.765], [6.97, -0.039, 22.248], [0.112, 10.342, 20.203], [3.47, 3.78, 23.776], [7.614, 8.545, 15.344], [6.969, 5.213, 22.248], [3.47, -0.038, 22.254], [10.12, 5.027, 19.976], [4.368, 7.778, 19.407], [7.069, 5.089, 20.174], [4.115, 5.228, 17.778], [1.702, 6.532, 18.712], [1.723, 9.342, 21.957], [8.722, 7.88, 23.345], [6.933, -0.035, 20.242], [3.47, 6.588, 23.72], [-0.029, 1.338, 23.72], [5.218, 4.094, 21.954], [0.713, 8.154, 16.135], [6.971, 9.029, 23.774], [2.757, 2.728, 18.735], [2.068, 2.614, 15.048], [3.442, 0.952, 16.673], [5.771, 10.224, 17.855], [5.937, 3.203, 13.178], [2.347, 6.451, 16.483], [1.129, 5.153, 13.115], [7.842, 4.43, 15.245], [9.147, 3.393, 17.812], [1.874, 9.484, 18.52], [7.421, 1.318, 15.678], [9.306, 8.173, 16.375], [5.648, 6.879, 14.761], [4.959, 6.88, 11.879], [9.733, 2.648, 15.18], [5.426, 0.832, 16.371], [4.658, 5.173, 13.471], [7.756, 2.624, 14.254], [0.862, 1.427, 14.113], [9.15, 6.331, 17.252], [0.46, 5.586, 15.081], [10.475, 0.14, 15.421], [7.358, 8.132, 19.511], [2.856, 6.576, 13.201], [5.191, 9.708, 14.734], [5.858, 5.126, 16.37]]}, "notes_on_the_results": {"known_limit": "Where our DFT code holds a lanthanide's 4f shell in the core, it uses pslibrary's PAW files with an added f projector. That projector was set by agreement with VASP, so a repeat in VASP isn't wholly independent. "}, "run_times": ["melt and quench of 2 cells with the learned potential PET-MAD, 64 runs (166 atoms): 2,493 to 5,575 s each on 4 vCPUs (AMD EPYC, Intel Xeon).", "r²SCAN relaxation in our DFT code, 127 runs (166 atoms): 112 to 939 s each on 16 vCPUs (AMD EPYC, Intel Xeon).", "HSE06 single point in our DFT code, 4 runs (166 atoms): 434 to 899 s each on 16 vCPUs (AMD EPYC, Intel Xeon)."]}